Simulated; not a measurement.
{"material": "amorphous Si₀.₉Hf₀.₁O₂ on SiGe", "family": "amorphous insulators on silicon, germanium and other cubic channels", "design": {"channel": "SiGe", "host": "Si", "guest": "Hf", "share": 0.1, "nitrogen": 0}, "what": "one periodic stack of amorphous Si₀.₉Hf₀.₁O₂ and SiGe(001), with two interfaces", "formula": "Hf4Ge44O104Si84", "method": "A stack is periodic, with two abrupt interfaces on SiGe(001), and has no native oxide, interlayer, hydrogen or fixed charge. The insulator has just enough extra anions to take the electrons of the faces' cut bonds. The channel is an unstrained, ordered cell of eight atoms, and not a random alloy. The insulator was melted and quenched between the faces by the learned potential PET-MAD, with every mass set to 25 u, under restraints that keep the channel whole, its back bonds free of anions, the anions apart and the film unpolarised. Then r²SCAN relaxed it for up to about eight steps at one k-point, with the channel's inner planes held, and lined up the two sides by the potentials at their atoms. The insulator's edges are medians over 6 cells of the glass alone, which PET-MAD quenched and r²SCAN relaxed. They are from PBE0 with 1/ε∞ of exact exchange, in one snapshot of PET-MAD's zero-point and 300 K vibrations. The channel's edges are HSE06's at r²SCAN's lattice, with the valence edge raised as spin–orbit coupling raises r²SCAN's. The code is our DFT code, but for the channel's lattice and spin–orbit shift and the glass's ε∞, which are VASP's.", "check_against_measurements": {"summary": "This method failed its check, against internal photoemission from one group on 12 channels and photoemission from seven groups on silicon. Between channels, a change in the insulator's conduction edge over the channel's valence edge was 0.68 eV off (root mean square), where 0.5 was allowed and predicting no change gives 0.70. A change of insulator was 0.69 eV off for electrons, against 0.64, and 0.87 for holes, against 0.92. Without silica, both were about twice as far off as predicting no change. Against internal photoemission, the conduction edges of insulators other than silica lay 0.5 eV too low on silicon, on average, and 0.5 eV too high on germanium. Barriers for holes were 0.7 eV too high on average, and Al₂O₃'s and HfO₂'s on silicon 0.9 to 2.3 eV too high. Nine of the alloy channels weren't compared, SiGe among them. The channel's gap, which the barrier for electrons subtracts, is unchecked, as are the density, the permittivity and the bonds.", "properties": {}}, "caveats": ["The potential feels no long-range field, and it sets where the ions near the interface end up, and so the interface's dipole. Melting eight pairs again in r²SCAN moved their mean barriers by up to 0.7 eV, and the standard errors leave that out.", "A stack has a gap if r²SCAN gives it over 0.3 eV at its one k-point. The others are averaged in, and the mean is unsound if they are the majority.", "By our own rule, a cell is partly crystallised if its cations' strongest Bragg peak is over half a perfect crystal's. Glassy ones have 0.15 to 0.4 of it, and some lie between.", "The hybrid's gaps of these glasses can miss those of real films by about 2 eV either way. Silica's is 9.9 eV against a measured 8.9 (Afanas'ev and Stesmans, 2000)."], "this_stack": {"electron_barrier_ev": 3.045, "hole_barrier_ev": 5.206, "r2scan_gap_at_one_k_point_ev": 0.399}, "mean_of_all_stacks": {"electron_barrier_ev": 3.207, "hole_barrier_ev": 5.045, "percent_with_a_gap": 70.0}, "partly_crystallised": false, "strongest_bragg_peak_of_the_cations": 0.251, "mean_atom_of_the_channel_faces": {"bonds_to_insulator_anions": 2.0, "bonds_to_insulator_cations": 0.125, "bonds_along_the_face": 0.0, "share_with_under_four_bonds": 0.188}, "largest_force_left_ev_angstrom": 0.091, "quench_ps": 13.8, "structure_from_learned_potential": {"lattice_angstrom": [[11.106, 0.0, 0.0], [0.0, 11.106, 0.0], [0.0, 0.0, 31.734]], "sites_fractional": [["Si", 0.0451, 0.0222, 0.451], ["Ge", 0.2305, 0.2309, 0.4363], ["Si", 0.0082, 0.5104, 0.442], ["Ge", 0.2972, 0.7923, 0.4398], ["Si", 0.4983, 0.9956, 0.4285], ["Ge", 0.7186, 0.1901, 0.4405], ["Si", 0.528, 0.4983, 0.4519], ["Ge", 0.7643, 0.7547, 0.4196], ["Si", 0.121, 0.3826, 0.3963], ["Ge", 0.3728, 0.1246, 0.3902], ["Si", 0.1263, 0.8809, 0.3985], ["Ge", 0.3939, 0.6204, 0.4024], ["Si", 0.6232, 0.365, 0.4012], ["Ge", 0.8854, 0.1033, 0.3964], ["Si", 0.6194, 0.876, 0.386], ["Ge", 0.8895, 0.6089, 0.3883], ["Si", 0.9985, 0.2497, 0.3528], ["Ge", 0.2419, 0.9983, 0.3493], ["Si", 0.0103, 0.7535, 0.3508], ["Ge", 0.2522, 0.5063, 0.354], ["Si", 0.503, 0.2537, 0.3514], ["Ge", 0.7505, 0.0043, 0.3477], ["Si", 0.4992, 0.7399, 0.3498], ["Ge", 0.7402, 0.49, 0.3511], ["Si", 0.1223, 0.125, 0.3062], ["Ge", 0.3778, 0.375, 0.3062], ["Si", 0.1223, 0.625, 0.3062], ["Ge", 0.3778, 0.875, 0.3062], ["Si", 0.6223, 0.125, 0.3062], ["Ge", 0.8778, 0.375, 0.3062], ["Si", 0.6223, 0.625, 0.3062], ["Ge", 0.8778, 0.875, 0.3062], ["Si", 0.0027, 0.0, 0.2625], ["Ge", 0.2472, 0.25, 0.2625], ["Si", 0.0027, 0.5, 0.2625], ["Ge", 0.2472, 0.75, 0.2625], ["Si", 0.5027, 0.0, 0.2625], ["Ge", 0.7472, 0.25, 0.2625], ["Si", 0.5027, 0.5, 0.2625], ["Ge", 0.7472, 0.75, 0.2625], ["Si", 0.1223, 0.375, 0.2187], ["Ge", 0.3778, 0.125, 0.2187], ["Si", 0.1223, 0.875, 0.2187], ["Ge", 0.3778, 0.625, 0.2187], ["Si", 0.6223, 0.375, 0.2187], ["Ge", 0.8778, 0.125, 0.2187], ["Si", 0.6223, 0.875, 0.2187], ["Ge", 0.8778, 0.625, 0.2187], ["Si", 0.0027, 0.25, 0.175], ["Ge", 0.2472, 0.0, 0.175], ["Si", 0.0027, 0.75, 0.175], ["Ge", 0.2472, 0.5, 0.175], ["Si", 0.5027, 0.25, 0.175], ["Ge", 0.7472, 0.0, 0.175], ["Si", 0.5027, 0.75, 0.175], ["Ge", 0.7472, 0.5, 0.175], ["Si", 0.1223, 0.125, 0.1312], ["Ge", 0.3778, 0.375, 0.1312], ["Si", 0.1223, 0.625, 0.1312], ["Ge", 0.3778, 0.875, 0.1312], ["Si", 0.6223, 0.125, 0.1312], ["Ge", 0.8778, 0.375, 0.1312], ["Si", 0.6223, 0.625, 0.1312], ["Ge", 0.8778, 0.875, 0.1312], ["Si", 0.9998, 0.0054, 0.091], ["Ge", 0.2511, 0.2461, 0.088], ["Si", 0.0094, 0.5015, 0.0874], ["Ge", 0.2482, 0.7451, 0.089], ["Si", 0.5077, 0.9971, 0.0845], ["Ge", 0.7526, 0.2473, 0.0859], ["Si", 0.5108, 0.4958, 0.0866], ["Ge", 0.7465, 0.7485, 0.085], ["Si", 0.1412, 0.3841, 0.0442], ["Ge", 0.3804, 0.1248, 0.0425], ["Si", 0.1133, 0.8749, 0.0523], ["Ge", 0.4145, 0.6643, 0.0475], ["Si", 0.624, 0.3637, 0.0411], ["Ge", 0.9077, 0.1389, 0.0425], ["Si", 0.6309, 0.8798, 0.0364], ["Ge", 0.8902, 0.6301, 0.0441], ["Si", 0.0173, 0.2828, 0.995], ["Ge", 0.2063, 0.0211, 0.0101], ["Si", 0.9854, 0.7859, 0.0027], ["Ge", 0.3116, 0.4957, 0.0166], ["Si", 0.4388, 0.2551, 0.9862], ["Ge", 0.788, 0.0053, 0.9993], ["Si", 0.5489, 0.77, 0.977], ["Ge", 0.7908, 0.4685, 0.0056], ["O", 0.6493, 0.7079, 0.6644], ["O", 0.2514, 0.7761, 0.9021], ["O", 0.6745, 0.7995, 0.7372], ["O", 0.9705, 0.2062, 0.6209], ["Si", 0.1466, 0.058, 0.8044], ["Hf", 0.9467, 0.5157, 0.5437], ["O", 0.7953, 0.4975, 0.6917], ["O", 0.8734, 0.7623, 0.6851], ["O", 0.8051, 0.3788, 0.6166], ["O", 0.7999, 0.7445, 0.473], ["O", 0.4509, 0.1082, 0.7587], ["Si", 0.4737, 0.3698, 0.5385], ["O", 0.957, 0.8045, 0.82], ["Si", 0.025, 0.9372, 0.5192], ["O", 0.5616, 0.6327, 0.8096], ["O", 0.6193, 0.5952, 0.4739], ["Si", 0.6949, 0.5775, 0.8161], ["O", 0.5062, 0.8558, 0.6761], ["O", 0.5524, 0.6198, 0.9838], ["Si", 0.0725, 0.4484, 0.8866], ["O", 0.615, 0.2404, 0.7965], ["O", 0.0763, 0.7259, 0.9701], ["O", 0.7693, 0.5414, 0.9559], ["O", 0.7619, 0.8889, 0.8597], ["O", 0.4312, 0.1373, 0.8403], ["O", 0.0866, 0.1577, 0.439], ["Si", 0.3321, 0.4256, 0.8553], ["O", 0.5217, 0.8393, 0.8589], ["Hf", 0.4216, 0.7138, 0.832], ["Si", 0.709, 0.0979, 0.6941], ["Si", 0.8557, 0.7788, 0.856], ["Si", 0.828, 0.2352, 0.6184], ["O", 0.5655, 0.096, 0.688], ["O", 0.7726, 0.1761, 0.5764], ["O", 0.0568, 0.7418, 0.7477], ["Si", 0.7522, 0.2358, 0.7779], ["O", 0.8059, 0.3519, 0.7545], ["O", 0.1808, 0.3088, 0.636], ["Si", 0.8399, 0.4854, 0.7399], ["O", 0.2785, 0.8164, 0.6976], ["Si", 0.2821, 0.9333, 0.6662], ["Si", 0.6477, 0.1526, 0.9255], ["O", 0.2561, 0.7449, 0.4918], ["O", 0.9365, 0.7604, 0.8973], ["O", 0.4823, 0.6882, 0.6095], ["O", 0.7579, 0.1005, 0.954], ["O", 0.2468, 0.9901, 0.833], ["O", 0.8972, 0.3599, 0.9861], ["O", 0.4283, 0.4011, 0.9942], ["O", 0.3493, 0.3138, 0.556], ["O", 0.3285, 0.7563, 0.781], ["O", 0.347, 0.5679, 0.8574], ["O", 0.5732, 0.2649, 0.544], ["Si", 0.9963, 0.8492, 0.7741], ["Si", 0.7081, 0.6753, 0.5052], ["O", 0.6345, 0.7838, 0.5262], ["Hf", 0.0896, 0.6835, 0.9092], ["Si", 0.3274, 0.0673, 0.8657], ["Si", 0.3156, 0.8782, 0.9311], ["O", 0.0872, 0.253, 0.9498], ["O", 0.0924, 0.5631, 0.8573], ["O", 0.8783, 0.9005, 0.7513], ["Si", 0.6444, 0.6013, 0.9427], ["Hf", 0.2887, 0.3794, 0.677], ["Si", 0.7643, 0.4976, 0.6421], ["O", 0.2263, 0.6013, 0.7261], ["Si", 0.9785, 0.2487, 0.8299], ["O", 0.3233, 0.0482, 0.6932], ["O", 0.4415, 0.8874, 0.5475], ["O", 0.6661, 0.28, 0.8991], ["O", 0.0215, 0.7927, 0.5127], ["O", 0.9491, 0.4547, 0.4844], ["Si", 0.3207, 0.716, 0.732], ["Si", 0.4942, 0.5415, 0.614], ["O", 0.6133, 0.044, 0.894], ["O", 0.2103, 0.1657, 0.7782], ["O", 0.6224, 0.5022, 0.6338], ["O", 0.8413, 0.2164, 0.8179], ["O", 0.7631, 0.5716, 0.771], ["O", 0.1447, 0.9476, 0.6458], ["Si", 0.0778, 0.6169, 0.7235], ["O", 0.983, 0.5194, 0.7427], ["Si", 0.5858, 0.8993, 0.5513], ["Si", 0.1229, 0.6933, 0.5006], ["O", 0.044, 0.1187, 0.8344], ["O", 0.232, 0.1604, 0.8868], ["Si", 0.7957, 0.8541, 0.7136], ["O", 0.2025, 0.365, 0.7318], ["Si", 0.6267, 0.9412, 0.8575], ["O", 0.2761, 0.2191, 0.4891], ["O", 0.5938, 0.0859, 0.451], ["O", 0.3649, 0.934, 0.6234], ["Si", 0.3305, 0.9405, 0.5735], ["Si", 0.5261, 0.124, 0.8014], ["Si", 0.0913, 0.8902, 0.6022], ["O", 0.2195, 0.9475, 0.9605], ["O", 0.4963, 0.489, 0.5662], ["O", 0.458, 0.3628, 0.8683], ["O", 0.5848, 0.5166, 0.9073], ["O", 0.624, 0.8815, 0.6007], ["O", 0.778, 0.6576, 0.8471], ["O", 0.7493, 0.132, 0.7419], ["O", 0.1021, 0.5961, 0.5373], ["O", 0.7592, 0.9648, 0.6837], ["O", 0.4218, 0.8231, 0.9609], ["Si", 0.4369, 0.1287, 0.7085], ["Si", 0.2131, 0.2543, 0.9239], ["O", 0.3865, 0.4942, 0.6437], ["O", 0.8904, 0.8847, 0.9841], ["Si", 0.1866, 0.3107, 0.7776], ["O", 0.3175, 0.2415, 0.9571], ["O", 0.9301, 0.9974, 0.4851], ["O", 0.6778, 0.4446, 0.8379], ["O", 0.0569, 0.5106, 0.9317], ["Si", 0.5613, 0.7906, 0.6331], ["O", 0.3766, 0.9824, 0.9024], ["O", 0.0114, 0.9709, 0.5689], ["O", 0.409, 0.2651, 0.6944], ["O", 0.2079, 0.859, 0.5722], ["O", 0.2216, 0.3844, 0.8937], ["O", 0.0072, 0.7766, 0.6138], ["O", 0.0182, 0.4067, 0.5832], ["O", 0.7652, 0.1902, 0.661], ["O", 0.4691, 0.4154, 0.4888], ["O", 0.4607, 0.6709, 0.7227], ["O", 0.0486, 0.3258, 0.7941], ["Si", 0.079, 0.285, 0.6006], ["O", 0.9923, 0.3334, 0.8721], ["O", 0.5403, 0.1901, 0.9581], ["O", 0.0923, 0.9573, 0.7742], ["O", 0.8567, 0.601, 0.6221], ["O", 0.6434, 0.7495, 0.9358], ["O", 0.0897, 0.6275, 0.4552], ["Si", 0.6814, 0.1682, 0.5369], ["Si", 0.9449, 0.6917, 0.6487], ["Si", 0.2658, 0.2034, 0.5393], ["O", 0.7518, 0.2119, 0.4947], ["O", 0.4124, 0.9022, 0.4544], ["O", 0.2775, 0.3732, 0.8123], ["O", 0.6338, 0.029, 0.5359], ["O", 0.1405, 0.9855, 0.4914], ["O", 0.0515, 0.6193, 0.6731], ["Si", 0.5998, 0.3964, 0.8779], ["O", 0.1331, 0.2188, 0.5591], ["Si", 0.571, 0.7525, 0.7057], ["O", 0.7832, 0.5934, 0.5371], ["O", 0.6104, 0.0094, 0.8122], ["O", 0.3144, 0.0769, 0.5576]]}, "structure_after_r2scan": {"lattice_angstrom": [[11.106, 0.0, 0.0], [0.0, 11.106, 0.0], [0.0, 0.0, 31.734]], "sites_fractional": [["Si", 0.0354, 0.0142, 0.4469], ["Ge", 0.2246, 0.2246, 0.4358], ["Si", 0.0049, 0.5113, 0.4375], ["Ge", 0.2955, 0.7902, 0.4389], ["Si", 0.4941, 0.9951, 0.4278], ["Ge", 0.7131, 0.1892, 0.4397], ["Si", 0.5134, 0.4979, 0.4491], ["Ge", 0.7654, 0.7615, 0.4182], ["Si", 0.1188, 0.3778, 0.3958], ["Ge", 0.3696, 0.1255, 0.3899], ["Si", 0.1281, 0.878, 0.3982], ["Ge", 0.3878, 0.6199, 0.4009], ["Si", 0.6196, 0.3643, 0.4019], ["Ge", 0.8784, 0.1022, 0.3962], ["Si", 0.6154, 0.8768, 0.3853], ["Ge", 0.8875, 0.6143, 0.3862], ["Si", 0.9957, 0.2464, 0.3523], ["Ge", 0.2414, 0.9967, 0.3487], ["Si", 0.0118, 0.7552, 0.3496], ["Ge", 0.2492, 0.503, 0.3531], ["Si", 0.5014, 0.2531, 0.351], ["Ge", 0.7484, 0.0023, 0.3469], ["Si", 0.4974, 0.7378, 0.3491], ["Ge", 0.7373, 0.4894, 0.3509], ["Si", 0.1223, 0.125, 0.3062], ["Ge", 0.3778, 0.375, 0.3062], ["Si", 0.1223, 0.625, 0.3062], ["Ge", 0.3778, 0.875, 0.3062], ["Si", 0.6223, 0.125, 0.3062], ["Ge", 0.8778, 0.375, 0.3062], ["Si", 0.6223, 0.625, 0.3062], ["Ge", 0.8778, 0.875, 0.3062], ["Si", 0.0027, 0.0, 0.2625], ["Ge", 0.2472, 0.25, 0.2625], ["Si", 0.0027, 0.5, 0.2625], ["Ge", 0.2472, 0.75, 0.2625], ["Si", 0.5027, 0.0, 0.2625], ["Ge", 0.7472, 0.25, 0.2625], ["Si", 0.5027, 0.5, 0.2625], ["Ge", 0.7472, 0.75, 0.2625], ["Si", 0.1223, 0.375, 0.2187], ["Ge", 0.3778, 0.125, 0.2187], ["Si", 0.1223, 0.875, 0.2187], ["Ge", 0.3778, 0.625, 0.2187], ["Si", 0.6223, 0.375, 0.2187], ["Ge", 0.8778, 0.125, 0.2187], ["Si", 0.6223, 0.875, 0.2187], ["Ge", 0.8778, 0.625, 0.2187], ["Si", 0.0027, 0.25, 0.175], ["Ge", 0.2472, 0.0, 0.175], ["Si", 0.0027, 0.75, 0.175], ["Ge", 0.2472, 0.5, 0.175], ["Si", 0.5027, 0.25, 0.175], ["Ge", 0.7472, 0.0, 0.175], ["Si", 0.5027, 0.75, 0.175], ["Ge", 0.7472, 0.5, 0.175], ["Si", 0.1223, 0.125, 0.1312], ["Ge", 0.3778, 0.375, 0.1312], ["Si", 0.1223, 0.625, 0.1312], ["Ge", 0.3778, 0.875, 0.1312], ["Si", 0.6223, 0.125, 0.1312], ["Ge", 0.8778, 0.375, 0.1312], ["Si", 0.6223, 0.625, 0.1312], ["Ge", 0.8778, 0.875, 0.1312], ["Si", 0.9985, 0.0074, 0.0903], ["Ge", 0.2459, 0.2486, 0.088], ["Si", 0.0056, 0.5038, 0.0874], ["Ge", 0.2476, 0.7441, 0.09], ["Si", 0.5064, 0.9967, 0.0844], ["Ge", 0.7506, 0.2493, 0.0856], ["Si", 0.5092, 0.4943, 0.086], ["Ge", 0.7432, 0.7495, 0.0848], ["Si", 0.1342, 0.3846, 0.0434], ["Ge", 0.3794, 0.1282, 0.0431], ["Si", 0.1032, 0.8638, 0.0531], ["Ge", 0.4102, 0.6625, 0.0473], ["Si", 0.6139, 0.3559, 0.0395], ["Ge", 0.9001, 0.1368, 0.0412], ["Si", 0.6246, 0.877, 0.0349], ["Ge", 0.8801, 0.6256, 0.043], ["Si", 0.0058, 0.2835, 0.9955], ["Ge", 0.2345, 0.9829, 0.015], ["Si", 0.9758, 0.7798, 0.0028], ["Ge", 0.3066, 0.4958, 0.0161], ["Si", 0.4302, 0.2518, 0.9855], ["Ge", 0.7805, 0.0008, 0.9988], ["Si", 0.5443, 0.766, 0.9757], ["Ge", 0.778, 0.465, 0.0049], ["O", 0.6304, 0.6953, 0.659], ["O", 0.2364, 0.7664, 0.903], ["O", 0.6582, 0.7615, 0.7351], ["O", 0.9533, 0.1929, 0.616], ["Si", 0.1217, 0.0474, 0.8024], ["Hf", 0.9332, 0.5192, 0.5374], ["O", 0.7534, 0.5187, 0.6957], ["O", 0.8603, 0.7565, 0.6819], ["O", 0.8012, 0.3638, 0.6371], ["O", 0.788, 0.735, 0.4715], ["O", 0.4281, 0.107, 0.7554], ["Si", 0.4509, 0.3673, 0.5332], ["O", 0.9379, 0.7855, 0.82], ["Si", 0.0146, 0.9236, 0.5148], ["O", 0.5495, 0.6187, 0.8075], ["O", 0.6, 0.5942, 0.4739], ["Si", 0.6823, 0.5668, 0.8185], ["O", 0.4877, 0.8386, 0.6764], ["O", 0.5463, 0.6163, 0.9829], ["Si", 0.0578, 0.4409, 0.8858], ["O", 0.5937, 0.2322, 0.7944], ["O", 0.0658, 0.7207, 0.9693], ["O", 0.7591, 0.5342, 0.9539], ["O", 0.7446, 0.8834, 0.8557], ["O", 0.4058, 0.13, 0.8371], ["O", 0.0814, 0.1513, 0.4382], ["Si", 0.316, 0.4128, 0.8539], ["O", 0.5064, 0.8267, 0.8562], ["Hf", 0.4094, 0.7003, 0.8286], ["Si", 0.6857, 0.0788, 0.6932], ["Si", 0.8365, 0.7707, 0.8569], ["Si", 0.8121, 0.2276, 0.6205], ["O", 0.5433, 0.0898, 0.6853], ["O", 0.7442, 0.2067, 0.5765], ["O", 0.0376, 0.7243, 0.7477], ["Si", 0.7298, 0.2291, 0.7747], ["O", 0.7764, 0.3436, 0.7482], ["O", 0.1478, 0.3224, 0.6304], ["Si", 0.818, 0.4794, 0.7392], ["O", 0.2593, 0.7945, 0.6937], ["Si", 0.265, 0.9133, 0.6635], ["Si", 0.633, 0.1413, 0.9245], ["O", 0.2563, 0.739, 0.491], ["O", 0.9196, 0.7577, 0.8979], ["O", 0.4616, 0.6788, 0.6066], ["O", 0.7447, 0.0888, 0.9519], ["O", 0.2219, 0.9819, 0.8316], ["O", 0.8857, 0.3575, 0.9852], ["O", 0.4126, 0.3993, 0.9895], ["O", 0.3303, 0.3097, 0.5533], ["O", 0.3193, 0.7406, 0.7766], ["O", 0.3314, 0.5557, 0.8534], ["O", 0.5506, 0.2621, 0.5349], ["Si", 0.9747, 0.831, 0.774], ["Si", 0.6914, 0.6742, 0.5037], ["O", 0.6238, 0.7881, 0.5243], ["Hf", 0.0725, 0.6771, 0.909], ["Si", 0.3049, 0.0586, 0.8637], ["Si", 0.3067, 0.869, 0.9296], ["O", 0.0745, 0.2448, 0.9506], ["O", 0.0765, 0.5562, 0.8567], ["O", 0.854, 0.8772, 0.7517], ["Si", 0.6347, 0.5952, 0.9412], ["Hf", 0.2638, 0.3732, 0.6726], ["Si", 0.7441, 0.4939, 0.6453], ["O", 0.2074, 0.5842, 0.7237], ["Si", 0.9598, 0.2445, 0.8276], ["O", 0.3044, 0.0261, 0.6918], ["O", 0.429, 0.8949, 0.5444], ["O", 0.6507, 0.2698, 0.8987], ["O", 0.0171, 0.778, 0.5093], ["O", 0.9348, 0.46, 0.4788], ["Si", 0.3055, 0.6961, 0.7282], ["Si", 0.478, 0.5317, 0.6103], ["O", 0.5964, 0.0356, 0.8916], ["O", 0.1853, 0.1527, 0.775], ["O", 0.6094, 0.4883, 0.6272], ["O", 0.8223, 0.2176, 0.8141], ["O", 0.7658, 0.5602, 0.7771], ["O", 0.1291, 0.9299, 0.6423], ["Si", 0.0594, 0.6036, 0.7209], ["O", 0.9633, 0.5021, 0.7363], ["Si", 0.5734, 0.9017, 0.5501], ["Si", 0.1248, 0.6824, 0.4985], ["O", 0.0206, 0.1121, 0.8319], ["O", 0.2124, 0.1499, 0.8871], ["Si", 0.7742, 0.8309, 0.7133], ["O", 0.1899, 0.3529, 0.7298], ["Si", 0.6077, 0.933, 0.855], ["O", 0.2732, 0.1961, 0.488], ["O", 0.589, 0.0842, 0.4512], ["O", 0.3519, 0.9134, 0.6215], ["Si", 0.3151, 0.9334, 0.5719], ["Si", 0.5024, 0.1174, 0.7987], ["Si", 0.0762, 0.8759, 0.598], ["O", 0.219, 0.9434, 0.9617], ["O", 0.4765, 0.4838, 0.5621], ["O", 0.4421, 0.3526, 0.8683], ["O", 0.569, 0.508, 0.9076], ["O", 0.6024, 0.8766, 0.5999], ["O", 0.7549, 0.6499, 0.8516], ["O", 0.7269, 0.1211, 0.7402], ["O", 0.0987, 0.5834, 0.5345], ["O", 0.7227, 0.9407, 0.6869], ["O", 0.4172, 0.8179, 0.9582], ["Si", 0.4123, 0.117, 0.7047], ["Si", 0.2001, 0.2447, 0.9245], ["O", 0.3738, 0.4806, 0.641], ["O", 0.8834, 0.88, 0.9837], ["Si", 0.1697, 0.2988, 0.7755], ["O", 0.3059, 0.23, 0.9569], ["O", 0.9193, 0.9788, 0.48], ["O", 0.6627, 0.4333, 0.8388], ["O", 0.0419, 0.5028, 0.931], ["Si", 0.5378, 0.7829, 0.6308], ["O", 0.3602, 0.971, 0.8985], ["O", 0.9969, 0.9565, 0.5647], ["O", 0.3747, 0.2465, 0.686], ["O", 0.1956, 0.8475, 0.569], ["O", 0.2066, 0.3743, 0.8926], ["O", 0.9904, 0.7621, 0.609], ["O", 0.9724, 0.3928, 0.5757], ["O", 0.7551, 0.148, 0.6571], ["O", 0.4408, 0.4177, 0.4844], ["O", 0.4421, 0.6446, 0.7174], ["O", 0.032, 0.3196, 0.7918], ["Si", 0.0511, 0.2825, 0.5945], ["O", 0.9765, 0.3273, 0.8702], ["O", 0.5253, 0.1777, 0.9568], ["O", 0.0663, 0.9432, 0.7737], ["O", 0.8392, 0.5887, 0.6225], ["O", 0.636, 0.7434, 0.9337], ["O", 0.0958, 0.6189, 0.4526], ["Si", 0.6669, 0.1738, 0.5351], ["Si", 0.9295, 0.6825, 0.6459], ["Si", 0.2496, 0.1957, 0.5379], ["O", 0.7481, 0.2079, 0.4943], ["O", 0.4087, 0.9009, 0.4536], ["O", 0.262, 0.3564, 0.8111], ["O", 0.6278, 0.0318, 0.5381], ["O", 0.1294, 0.979, 0.4894], ["O", 0.0384, 0.6144, 0.6704], ["Si", 0.5835, 0.3866, 0.8787], ["O", 0.114, 0.2202, 0.554], ["Si", 0.554, 0.7275, 0.7021], ["O", 0.7676, 0.5929, 0.5358], ["O", 0.5839, 0.0004, 0.8097], ["O", 0.2893, 0.0729, 0.5619]]}, "definitions": "The barrier for holes is the channel's valence edge less the insulator's, and that for electrons is the insulator's conduction edge less the channel's. By our own rule, the glass's valence edge passes over one filled level for every 20 anions, which in oxides usually puts it 0.2 to 0.7 eV under the highest, and with nitrogen can put it further. Its conduction edge passes over up to as many empty levels that are spread over fewer than ten atoms.", "run_times": ["r²SCAN and HSE06 on the channel's crystal in our DFT code (8 atoms): 40 s on 16 vCPUs (AMD EPYC).", "melt, quench and vibrations of the glass with PET-MAD, 6 runs (114 atoms): 2,569 to 2,647 s each on 4 vCPUs (AMD EPYC).", "r²SCAN relaxation of the glass in our DFT code, 6 runs (114 atoms): 123 to 323 s each on 16 vCPUs (AMD EPYC, Intel Xeon).", "levels of the glass in our DFT code, once with HSE06 and twice with dielectric-dependent PBE0, 6 runs (114 atoms): 223 to 369 s each on 16 vCPUs (AMD EPYC, Intel Xeon).", "melt and quench of the insulator on the channel with PET-MAD, 10 runs (236 atoms): 541 to 1,343 s each on 16 vCPUs (AMD EPYC, Intel Xeon).", "r²SCAN relaxation of the stack in our DFT code, 10 runs (236 atoms): 123 to 351 s each on 16 vCPUs (AMD EPYC, Intel Xeon)."]}